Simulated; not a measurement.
{"material": "amorphous Zn₅₃Si₂₈W₁₉ oxide", "family": "amorphous oxide semiconductors", "design": {"base": "Zn", "second": "Si", "second_percent": 28, "third": "W", "third_percent": 19, "fourth": null, "fourth_percent": 0}, "nominal_atomic_percent": {"O": 62.41, "Si": 10.53, "W": 7.14, "Zn": 19.92}, "method": "One cell of this glass, which learned potentials quenched from the melt and DFT then relaxed. One cell's values scatter about the glass's. Springs kept the hot anions from pairing. So fast a quench leaves more disorder than a real glass has, and the composition may really crystallise or unmix. VASP then calculated the cells in r²SCAN+rVV10 at one k-point, without spin. A cell counts as relaxed if no force is over 0.15 eV/Å. A learned potential proposes how the ions follow a strain or a field, and directions in which it slides are pinned. That can leave one cell's modulus a fifth too high. The moduli are Voigt's averages, an upper bound. Neighbours are counted within 1.32 times the cation's usual distance to its three nearest anions, and their means are over the cations. The mean bond length averages each kind of bond's median. The formation energy is from the elements' crystals and molecules, whose runs had their own cutoff and k-meshes, with no correction. The electrons' responses are plain r²SCAN's. The spectrum is of independent electrons on a finer mesh, with the empty bands raised by HSE06's shift. Tauc's line is fitted where α is 30,000 to 200,000 per cm, and no gap is given where it ends well below the cells' lowest transitions. The index is at 633 nm, from ε∞ in a finite field, with that spectrum's dispersion.", "check_against_measurements": {"summary": "Against measurements on dense films and bulk glasses of oxides and oxynitrides, this method's mean error, and its root-mean-square error in a change, were: density 1% low and 5% (45 cases); Young's modulus 18% low and 21% (29 cases); index 1% high and 3% (34 cases); dielectric constant κ 3% low and 37% (76 cases); Tauc gap 13% low and 23% (31 cases, and 1 with no value). Over amorphous materials of all sorts, they were 1% high and 2% for 50 bond lengths, and 1% high and 13% for 53 coordination numbers. No formation energy or thermal conductivity was compared.", "properties": {"density": {"bar": "met", "least_change_taken_as_resolved": "12%"}, "Young's modulus": {"bar": "missed, with an error in a change of 21% (23% among films), against a bar of 11% and 64% for predicting no change", "least_change_taken_as_resolved": "26%"}, "refractive index": {"bar": "missed, with an error in a change of 4.1% among films, against a bar of 3.5% and 19% for predicting no change", "least_change_taken_as_resolved": "7%"}, "dielectric constant κ": {"bar": "missed, with an error in a change of 37% (45% among films), against a bar of 15% and 90% for predicting no change", "least_change_taken_as_resolved": "57%"}, "mean bond length": {"bar": "missed, with an error in a change of 2.7% among films, against a bar of 2% and 22% for predicting no change", "least_change_taken_as_resolved": "4%"}, "mean coordination number": {"bar": "missed, with an error in a change of 13% (15% among films), against a bar of 10% and 69% for predicting no change", "least_change_taken_as_resolved": "17%"}}}, "atoms_in_the_cell": {"O": 63, "Si": 11, "W": 7, "Zn": 20}, "density_g_per_cm3": 4.687, "youngs_modulus_gpa": 72.349, "mean_coordination": 4.395, "mean_bond_length_angstrom": 1.866, "formation_energy_ev_per_atom": -2.214, "static_dielectric_constant": 8.178, "refractive_index": 1.798, "tauc_gap_ev": 4.385, "bulk_modulus_gpa": 61.024, "shear_modulus_gpa": 27.775, "electronic_dielectric_constant": 3.126, "hse06_gap_between_levels_at_gamma_ev": 4.312, "failures": [], "structure_from_the_learned_potential": {"cubic_cell_side_angstrom": 11.195, "positions_angstrom": {"O": [[5.442, 10.946, 4.16], [1.403, 7.918, 4.658], [1.862, 5.05, 0.174], [1.064, 1.594, 6.111], [9.783, 9.23, 1.806], [0.179, 2.969, 9.248], [5.359, 1.035, 1.747], [1.964, 1.082, 3.259], [7.086, 1.654, 3.708], [2.678, 3.523, 8.041], [9.025, 9.701, 8.877], [1.69, 3.588, 2.762], [4.248, 2.083, 6.453], [3.853, 9.092, 8.493], [5.289, 3.107, 0.045], [3.768, 10.734, 10.369], [7.365, 0.523, 11.053], [10.114, 4.325, 1.839], [3.133, 2.103, 1.104], [2.304, 10.415, 5.468], [0.507, 5.883, 8.656], [7.965, 9.185, 0.034], [1.451, 8.678, 8.341], [0.559, 1.811, 1.096], [7.433, 4.47, 1.599], [9.199, 0.831, 2.215], [1.464, 9.564, 10.834], [9.054, 5.129, 10.764], [9.533, 8.672, 6.166], [11.19, 5.11, 4.852], [8.429, 0.353, 5.884], [7.237, 10.527, 2.316], [9.982, 3.353, 6.678], [2.348, 7.503, 0.962], [5.368, 10.884, 7.046], [4.485, 8.572, 5.932], [0.137, 7.058, 2.247], [6.402, 9.465, 9.166], [3.276, 4.38, 5.49], [7.982, 7.276, 9.535], [10.083, 11.167, 0.005], [8.805, 6.693, 1.616], [1.054, 0.344, 9.285], [2.39, 6.043, 3.3], [2.995, 0.366, 7.953], [3.745, 8.465, 3.09], [9.454, 7.714, 3.926], [8.493, 5.074, 8.194], [1.3, 9.532, 2.561], [5.31, 1.505, 8.856], [2.77, 6.737, 9.617], [4.387, 6.056, 0.514], [10.522, 2.275, 4.072], [7.61, 6.297, 5.844], [10.874, 10.742, 4.608], [6.869, 8.242, 3.972], [4.914, 3.49, 2.655], [5.178, 4.238, 7.521], [8.384, 4.147, 4.401], [7.069, 8.98, 6.502], [5.707, 7.088, 7.871], [6.559, 5.03, 9.862], [2.306, 6.756, 6.936]], "Si": [[9.844, 7.696, 2.327], [4.459, 0.923, 7.586], [1.673, 7.007, 8.413], [6.257, 0.464, 2.959], [8.019, 5.665, 9.617], [3.807, 3.649, 6.841], [2.925, 6.3, 11.193], [4.684, 2.463, 1.366], [8.858, 5.134, 1.191], [1.823, 2.181, 2.015], [7.896, 8.883, 9.629]], "W": [[10.024, 3.778, 4.985], [2.33, 10.187, 9.432], [8.017, 7.898, 5.281], [8.48, 10.782, 0.865], [5.34, 8.768, 7.569], [2.116, 7.921, 2.749], [1.231, 0.424, 4.813]], "Zn": [[10.941, 8.728, 4.906], [11.143, 1.45, 10.433], [5.538, 3.384, 9.319], [1.803, 5.845, 5.286], [5.142, 9.058, 4.157], [10.164, 2.433, 2.02], [2.523, 8.563, 6.2], [6.906, 3.502, 3.204], [0.225, 9.98, 1.011], [9.049, 0.728, 4.145], [6.593, 0.176, 5.681], [1.545, 4.352, 9.585], [8.942, 10.285, 7.16], [5.86, 4.976, 0.517], [5.672, 0.011, 10.11], [10.318, 4.408, 8.333], [1.524, 1.88, 8.02], [0.826, 5.175, 1.931], [6.659, 5.418, 7.31], [3.392, 4.352, 3.509]]}}, "structure_relaxed_by_dft": {"cubic_cell_side_angstrom": 11.149, "positions_angstrom": {"O": [[5.272, 10.939, 4.117], [1.423, 7.891, 4.641], [1.891, 5.043, 0.166], [1.141, 1.606, 6.04], [9.723, 9.244, 1.886], [0.189, 2.962, 9.213], [5.29, 1.05, 1.683], [2.047, 1.074, 3.211], [6.934, 1.654, 3.747], [2.691, 3.484, 8.001], [8.966, 9.719, 8.89], [1.645, 3.559, 2.74], [4.264, 2.033, 6.412], [3.823, 9.079, 8.505], [5.297, 3.126, 0.002], [3.666, 10.716, 10.394], [7.299, 0.518, 11.015], [10.097, 4.327, 1.839], [3.092, 2.173, 1.011], [2.376, 10.363, 5.417], [0.506, 5.843, 8.612], [7.926, 9.117, 0.098], [1.438, 8.631, 8.2], [0.539, 1.733, 1.098], [7.423, 4.459, 1.58], [9.093, 0.86, 2.229], [1.355, 9.461, 10.727], [9.056, 5.123, 10.706], [9.521, 8.598, 6.22], [11.14, 5.073, 4.861], [8.333, 0.284, 5.812], [7.131, 10.498, 2.314], [9.937, 3.254, 6.666], [2.364, 7.498, 0.953], [5.382, 10.816, 7.002], [4.494, 8.492, 5.945], [0.149, 7.081, 2.224], [6.346, 9.424, 9.2], [3.27, 4.323, 5.437], [7.973, 7.267, 9.491], [9.995, 11.135, 0.006], [8.779, 6.69, 1.605], [0.999, 0.326, 9.2], [2.36, 6.009, 3.257], [2.972, 0.33, 7.913], [3.774, 8.374, 3.091], [9.435, 7.638, 3.956], [8.512, 5.102, 8.111], [1.338, 9.544, 2.534], [5.26, 1.468, 8.846], [2.752, 6.75, 9.561], [4.416, 6.075, 0.454], [10.512, 2.23, 4.047], [7.51, 6.23, 5.762], [10.867, 10.679, 4.601], [6.901, 8.369, 4.034], [4.886, 3.508, 2.596], [5.184, 4.188, 7.453], [8.353, 4.092, 4.382], [7.077, 8.84, 6.633], [5.637, 7.023, 7.928], [6.582, 4.997, 9.774], [2.34, 6.659, 6.893]], "Si": [[9.798, 7.69, 2.352], [4.446, 0.877, 7.56], [1.667, 6.963, 8.342], [6.134, 0.476, 2.934], [8.034, 5.66, 9.547], [3.806, 3.601, 6.787], [2.938, 6.306, 11.127], [4.646, 2.494, 1.305], [8.847, 5.132, 1.178], [1.816, 2.162, 1.977], [7.857, 8.867, 9.636]], "W": [[9.992, 3.719, 4.976], [2.293, 10.132, 9.38], [8.007, 7.858, 5.322], [8.408, 10.742, 0.893], [5.333, 8.715, 7.592], [2.117, 7.91, 2.738], [1.292, 0.41, 4.757]], "Zn": [[10.915, 8.678, 4.945], [11.061, 1.435, 10.371], [5.532, 3.359, 9.245], [1.8, 5.803, 5.242], [5.109, 9.047, 4.191], [10.117, 2.429, 2.018], [2.528, 8.52, 6.205], [6.884, 3.492, 3.181], [0.212, 9.975, 1.008], [9.071, 0.614, 4.129], [6.475, 0.39, 5.584], [1.588, 4.314, 9.543], [8.836, 10.25, 7.156], [5.878, 4.99, 0.485], [5.577, 11.147, 10.144], [10.308, 4.387, 8.275], [1.497, 1.857, 7.977], [0.839, 5.182, 1.914], [6.624, 5.41, 7.281], [3.36, 4.32, 3.471]]}}, "run_times": ["melt and quench on the learned potential PET-MAD-S 1.6 (with VASP's single points, to correct its pressure), 6 runs (96 to 101 atoms): 2,150 to 3,484 s each on 16 vCPUs (AMD EPYC, Intel Xeon).", "r²SCAN+rVV10 relaxation in VASP, 6 runs (96 to 101 atoms): 930 to 3,825 s each on 16 vCPUs (AMD EPYC, Intel Xeon).", "r²SCAN response to a field in VASP, 4 runs (96 to 101 atoms): 2,972 to 3,815 s each on 16 vCPUs (AMD EPYC).", "r²SCAN+rVV10 force constants in VASP, 4 runs (96 to 101 atoms): 1,142 to 2,319 s each on 16 vCPUs (AMD EPYC).", "r²SCAN+rVV10 elastic constants in VASP, 6 runs (96 to 101 atoms): 1,708 to 3,000 s each on 16 vCPUs (AMD EPYC, Intel Xeon).", "HSE06 levels in VASP, 4 runs (96 to 101 atoms): 231 to 332 s each on 16 vCPUs (AMD EPYC, Intel Xeon).", "r²SCAN optical spectrum in VASP, 4 runs (96 to 101 atoms): 1,275 to 2,354 s each on 16 vCPUs (AMD EPYC, Intel Xeon).", "r²SCAN response to a field in VASP (again, by damped steps, as the Born charges had missed their sum rule) (96 atoms): 3,813 s on 16 vCPUs (AMD EPYC)."]}